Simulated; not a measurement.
{"formula": "Ta2Fe3Rh", "space_group": "P6_3/mmc", "property": "Bader charges", "method": {"name": "r²SCAN, with Bader's analysis of the density", "program": "our DFT code", "known_error": "In our tests on over 100 crystals, our DFT code's and VASP's mean charges of an element differed by 0.01 e in the median, and by about 0.3 e at most, in perchlorates, where our DFT code's match a calculation with all the electrons."}, "notes": ["A Bader charge is not an oxidation state: in a salt it's usually smaller, and in an alloy it also counts how the atoms share the space.", "Our own script averages the atoms' charges, and gives any maximum of the density on a bond between two like atoms of a non-metal or metalloid to those atoms.", "Electrons between the atoms, as in an electride, count as an atom's unless the density has a maximum there.", "The values leave out spin–orbit coupling.", "The remaining notes are on the crystal's structure and ground state.", "r²SCAN puts the magnetic metals Cr, Fe and Co too low in energy beside many of their compounds, so one that has been made can seem unstable, most of all where that element is among its competing phases.", "r²SCAN can give a metal moments that are too large, or that the real one lacks, and can choose the wrong order."], "values": {"mean_charges_e": {"Ta": 0.94, "Fe": -0.19, "Rh": -1.32}, "mean_basin_volumes_Å3": {"Ta": 15.1, "Fe": 12.1, "Rh": 17.3}}, "structure": {"cell": {"a": 4.894, "c": 8.098}, "sites": [["Ta", "4f", "1/3", "2/3", 0.0589], ["Fe", "6h", 0.8265, 0.653, 0.25], ["Rh", "2a", 0, 0, 0]], "relaxed_in": "r²SCAN", "starting_structure": "a guess, made by putting other elements into a structure that a learned potential had relaxed, and scaling its cell"}, "ground_state": {"method": "r²SCAN", "program": "our DFT code", "energy_above_hull_meV_per_atom": 63, "magnetic_order": "antiferromagnetic"}, "run_times": {"this_property": ["Our DFT code, r²SCAN single point with Bader charges (12 atoms, 600 k-points, spin-polarised): 51 s on 16 vCPUs (Intel Xeon)."]}}